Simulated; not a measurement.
{"formula": "MnPdRuO6", "space_group": "C2/c", "property": "magnetic ordering temperature, exchange couplings and magnons", "method": {"name": "r²SCAN linear response, with a classical Monte Carlo", "program": "The DFT code and UppASD 6.0.2"}, "notes": ["These values belong to the calculated collinear order, which may well not be the real one, and another order would have others.", "The spins are turned slightly, with all the electrons free to relax, and the energy is mapped on E = −Σ J e·e over pairs of unit vectors, so a positive J favours parallel spins.", "In a ferrimagnet the Curie–Weiss temperature describes only the susceptibility far above the transition, and says little about the transition itself.", "The response leaves out the U with which the crystal was relaxed.", "The Curie–Weiss temperature is much rougher than an ordering temperature, and can have the wrong sign where couplings compete.", "A coupling's neighbours are the number of such pairs that an atom of its first site has, on average.", "An element's sites are numbered as they come in the structure.", "The remaining notes are on the crystal's structure and ground state.", "r²SCAN+U can choose the wrong magnetic order, or give one to a crystal that really has none.", "With a U, an order of the d orbitals can distort a crystal far more than it really does."], "caution": "The crystal's structure or ground state is in some doubt; see the notes after the results.", "structure": {"cell": {"a": 5.107, "b": 8.531, "c": 8.714, "beta": 93.69}, "sites": [["Mn", "4a", 0, 0, 0], ["Pd", "4e", 0, 0.331, 0.25], ["Ru", "4e", 0, 0.6646, 0.25], ["O", "8f", 0.1416, 0.4971, 0.6292], ["O", "8f", 0.1565, 0.1705, 0.6262], ["O", "8f", 0.1676, 0.1659, 0.124]], "relaxed_in": "r²SCAN+U (U = 1.7 eV on Mn)", "starting_structure": "a calculated one from the Alexandria database"}, "values": {"curie_temperature_K": 244, "mean_field_temperature_K": 360, "curie_weiss_temperature_K": -434, "model_keeps_the_order": true, "magnon_bandwidth_meV": 74, "spin_wave_stiffness_meV_Å2": 718, "exchange_stiffness_pJ_per_m": 3.0, "mean_spins_with_what_they_induce_μB": {"Mn": 3.74, "Ru": 2.74}, "chief_couplings": [{"pair": "Mn–Ru", "distance_Å": 3.54, "neighbours": 2, "spins": "opposed", "J_meV": -14.7}, {"pair": "Mn–Ru", "distance_Å": 3.6, "neighbours": 2, "spins": "opposed", "J_meV": -14.3}, {"pair": "Mn–Ru", "distance_Å": 3.74, "neighbours": 2, "spins": "opposed", "J_meV": -22.4}, {"pair": "Mn–Mn", "distance_Å": 4.36, "neighbours": 2, "spins": "parallel", "J_meV": -1.9}, {"pair": "Mn–Mn", "distance_Å": 4.97, "neighbours": 2, "spins": "parallel", "J_meV": -2.0}, {"pair": "Mn–Mn", "distance_Å": 4.97, "neighbours": 2, "spins": "parallel", "J_meV": 0.1}, {"pair": "Mn–Mn", "distance_Å": 6.5, "neighbours": 2, "spins": "parallel", "J_meV": -3.2}, {"pair": "Mn–Mn", "distance_Å": 6.5, "neighbours": 4, "spins": "parallel", "J_meV": -0.3}, {"pair": "Ru–Ru", "distance_Å": 5.11, "neighbours": 2, "spins": "parallel", "J_meV": -4.1}, {"pair": "Ru–Ru", "distance_Å": 5.11, "neighbours": 2, "spins": "parallel", "J_meV": -0.8}]}, "ground_state": {"method": "r²SCAN+U", "program": "dft", "energy_above_hull_meV_per_atom": 98, "magnetic_order": "ferrimagnetic", "kind_of_order_is_decided_in_this_method": false}, "notes_on_the_results": {"notes": ["In this calculation it is an insulator, with a gap of 0.36 eV. That is judged on a k-mesh, between whose points so narrow a gap may close. The moments on O2 (0.11 μB) and O1 (0.18 μB) count as induced, and not as spins. Induced moments are by Hirshfeld's partitioning.", "All of one atom's couplings add up to: Mn +92.8, Ru +93.2 meV. In such a sum each counts as positive where it favours this order. The model fades them out between 7 and 14 Å, and each sum is of the faded ones, though the chief couplings are given whole. In the model, parallel spins lie 105 meV per spin above this order, with the structure held.", "In the model this order is stable against every small turn, so no spiral, canting or other order lies lower.", "The magnons are from linear spin-wave theory without anisotropy. Their stiffness is the geometric mean of three principal values that run from 360 to 1200 meV Å².", "The response is on a k-mesh of 84 points, with a smearing of 0.05 eV.", "Moments on 4d and 5d elements, here Ru, often shrink when they're turned far, which this model leaves out.", "With the same couplings, quantum spins that all had one S would have mean-field and Curie–Weiss temperatures (S + 1)/S times as large as these classical ones. But the model's moments differ in size, and if the real spins do too, no such factor holds.", "For Cr, Mn, Fe and Ni, r²SCAN's couplings are usually too strong (judging by Alaei et al., arXiv:2504.15764). Classical spins order too low, which partly hides that in the temperature.", "The remaining notes are on the crystal's structure and ground state.", "The crystal's relaxation began in space group P-31c with 18 atoms in the primitive cell, and didn't keep that symmetry.", "The magnetic order is undecided, since the states that were compared may fill their orbitals differently.", "The crystal has moments on Ru, which has no U, and in our tests on such compounds the gap in r²SCAN+U was typically a third of HSE06's.", "The ground state leaves out spin–orbit coupling, which is strong on Ru, and can change or remove the moments, and with them the order and any gap."]}, "run_times": {"this_property": ["r²SCAN single point (36 atoms, 54 k-points, spin-polarised, light settings): 38 s on 16 vCPUs (AMD EPYC).", "r²SCAN single point with exchange couplings (36 atoms, 84 k-points, spin-polarised): 5.5 min on 16 vCPUs (Intel Xeon).", "UppASD, classical Heisenberg Monte Carlo temperature scan with the model's ground state and spin waves (8 spins and 1,012 couplings per cell, supercells of some thousands of spins): 4.4 min on 2 vCPUs (AMD EPYC).", "Together these used 1.8 vCPU-hours."]}}